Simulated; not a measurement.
{"formula": "Mo6ZnSi", "space_group": "Pm-3", "property": "optical response and colour of a metal", "method": {"name": "r²SCAN", "program": "dft", "known_error": "In our tests on 21 metals, its reflectance near 633 nm missed the measured one by 4 percentage points in the median, but by 19 to 28 in copper, TiN and AuAl₂, and in an earlier test by 38 in VN."}, "notes": ["The spectrum is that of independent particles, without local fields or spin–orbit coupling. The free electrons' damping isn't calculated, but taken as 0.1 eV. The transitions between bands are smeared by 0.1 eV, and their lifetimes, which would smooth peaks and dips, are left out.", "A reflectance is a flat surface's at normal incidence, and the colour is that of its mirror reflection in daylight. They and ε are means over polarisations. The film is free-standing and has that mean ε, and the sunlight is AM1.5G. The sphere is far smaller than the wavelength, and a value for a range is a mean over photon energy.", "The lowest plasmon is taken as the first energy at which ε₁ rises through zero with an ε₂ under 2, or under 5 if that zero is sharp. The strongest peak of energy loss can lie far higher. Over 8 eV ε₁ often grazes zero, so the plasmon can be many eV wide, and another zero could have counted. Its energy hasn't been tested against measurement."], "values": {"unscreened_plasma_energy_of_free_electrons_eV": 4.51, "lowest_plasmon_eV": 21.71, "interband_onset_eV": null, "reflectance_percent": {"450 nm": 57, "550 nm": 60, "633 nm": 59, "650 nm": 59}, "permittivity_at_633_nm": {"ε1": 6.1, "ε2": 32}, "interband_ε2": {"0.5 eV": 80, "0.75 eV": 65, "1 eV": 52, "1.25 eV": 45, "1.5 eV": 40, "2 eV": 32, "3 eV": 28, "5 eV": 14}, "colour_CIELAB": {"L*": 81, "a*": -1, "b*": 1, "C*": 2}, "sunlight_absorbed_by_an_opaque_piece_percent": 37, "daylight_through_a_10_nm_film_percent": 13, "absorption_of_a_small_sphere_in_water_um2_per_um3": {"400 to 700 nm": 8.5, "700 to 1350 nm": 3.4}, "mean_interband_ε2_from_800_to_2500_nm": 55}, "structure": {"cell": {"a": 4.903}, "sites": [["Mo", "6f", 0.2514, 0, 0.5], ["Zn", "1a", 0, 0, 0], ["Si", "1b", 0.5, 0.5, 0.5]], "relaxed_in": "r²SCAN", "starting_structure": "a calculated one, made by putting other elements into a structure from the Materials Project or the Crystallography Open Database and relaxing it with the learned potential PET-OMat"}, "ground_state": {"method": "r²SCAN", "program": "dft", "energy_above_hull_meV_per_atom": 3, "magnetic_order": "none"}, "notes_on_the_results": {"notes": ["The mean ε₁ first rises through zero at 0.96 eV, but with an ε₂ of 56 that is too damped to count as a plasmon. The lowest zero that is sharp, or has little loss, is the plasmon at 21.71 eV.", "The mean ε₂ of the transitions between bands is already over 1 at 0.3 eV, the lowest energy that is looked at, so no onset is given. A clear window, in which it stays under 1 just above the plasmon, is looked for only where the plasmon lies under 5 eV.", "The absorption of a small sphere of it in water has no strong, clear peak between 0.5 and 5 eV, but rises to 33 μm² per μm³ by 5 eV. The sphere's plasmon needs ε₁ near −3.5 and a small ε₂."]}, "run_times": {"this_property": ["r²SCAN single point with independent-particle optics (8 atoms, 500 k-points, 120 bands, k·p interpolation between the k-points): 51 s on 4 vCPUs (AMD EPYC)."]}}